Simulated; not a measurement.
{"formula": "CaAgMgF6", "space_group": "P4_2nm", "property": "altermagnetism and spin splitting", "method": {"name": "r²SCAN", "program": "dft", "known_error": "Its classing of a given order agreed with a second analysis for all 137 antiferromagnets in our tests, so it is as sure as the calculated order and structure."}, "notes": ["In the calculated order, spins are opposed in half of the Ag–Ag pairs at 4.89 Å and in half at 6.20 Å. The real crystal's pattern can be another.", "The remaining notes are on the crystal's structure and ground state.", "r²SCAN can choose the wrong magnetic order, or give one to a crystal that really has none."], "caution": "The crystal's structure or ground state is in some doubt; see the notes after the results.", "structure": {"cell": {"a": 4.888, "c": 10.283}, "sites": [["Ag", "2a", 0, 0, 0], ["Ca", "2a", 0, 0, 0.3279], ["Mg", "2a", 0, 0, 0.6662], ["F", "4c", 0.185, 0.185, 0.8129], ["F", "4c", 0.1958, 0.1958, 0.5108], ["F", "4c", 0.2173, 0.2173, 0.1653]], "relaxed_in": "r²SCAN", "starting_structure": "a calculated one from the Alexandria database"}, "values": {"is_altermagnet": false, "largest_spin_moment_within_a_sphere_μB": 0.6, "best_other_order_less_best_altermagnet_meV_per_magnetic_atom": -6.8}, "ground_state": {"method": "r²SCAN", "program": "dft", "energy_above_hull_meV_per_atom": 86, "magnetic_order": "antiferromagnetic"}, "notes_on_the_results": {"notes": ["It isn't an altermagnet, since a translation takes one spin's atoms to the other's, which makes the two spins' bands the same at every k-point. Of the orders that were searched, the best altermagnet lies 6.8 meV per Ag higher.", "The remaining notes are on the crystal's structure and ground state.", "Without a U, the gap in r²SCAN of a compound with moments on an open d shell can be several times too narrow."]}}